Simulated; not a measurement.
{"formula": "Y5AuGa2", "space_group": "I4/mcm", "property": "electric field gradients and quadrupole couplings", "method": {"name": "r²SCAN", "program": "dft", "known_error": "These runs use's own PAW data, which differ from the ground state's."}, "notes": ["The gradients are for atoms at rest. Vzz is the tensor's principal value of largest size. A coupling is the size of eQVzz/h, for the isotope's tabulated quadrupole moment Q (Stone, IAEA, INDC(NDS)-0833, 2021). A site's number counts its element's sites in the structure's order.", "Spin–orbit coupling is left out, which can move the gradients at and beside Au. In our tests it moved some heavy elements' by next to nothing, and Bi's in Bi₂Se₃ by over half."], "caution": "Some of these results are doubtful; see the notes after them.", "structure": {"cell": {"a": 7.503, "c": 14.653}, "sites": [["Y", "4c", 0, 0, 0], ["Y", "16l", 0.1723, 0.6723, 0.1464], ["Au", "4a", 0, 0, 0.25], ["Ga", "8h", 0.3795, 0.8795, 0]], "relaxed_in": "r²SCAN", "starting_structure": "a calculated one from the Alexandria database"}, "values": {"sites": {"Y1": {"Vzz_1e21_V_per_m2": 10.4, "asymmetry": 0.0}, "Y2": {"Vzz_1e21_V_per_m2": 1.98, "asymmetry": 0.88}, "Au": {"Vzz_1e21_V_per_m2": -6.35, "asymmetry": 0.0, "Vzz_axis": "along c", "isotope": "197Au", "quadrupole_coupling_size_MHz": 84.0, "highest_NQR_line_MHz": 42.0}, "Ga": {"Vzz_1e21_V_per_m2": 3.57, "asymmetry": 0.67, "isotope": "69Ga", "quadrupole_coupling_size_MHz": 14.8, "highest_NQR_line_MHz": 7.91}}}, "ground_state": {"method": "r²SCAN", "program": "dft", "energy_above_hull_meV_per_atom": 36, "magnetic_order": "none"}, "notes_on_the_results": {"notes": ["By Löwdin's projections in the DFT code, Au's d orbitals hold 9.55 electrons, and dxy + dx²−y² − (dxz + dyz)/2 − dz² is 0.00, with z along the axis of Vzz. These counts move charge from anions to cations, so they compare only between sites with like neighbours, and to about 0.03 electron. A positive imbalance makes Vzz more positive, but uneven p orbitals, which aren't counted, often outweigh it.", "The gradient at Au is less sure than the known error says. Those of linear gold(I) were 11 to 38% too small, and those of square-planar gold(III) up to 1.9 mm/s off, most of all where the measured one is near zero.", "At Y1, Y2 and Ga, a coarser mesh of k-points may change the gradient by up to a quarter, or by 0.04 × 10²¹ V/m² where it is small.", "Where the asymmetry is near 1, Vzz's sign and axis say little."]}, "run_times": {"this_property": ["r²SCAN single point with electric field gradients (16 atoms, 432 k-points): 1.7 min on 4 vCPUs (Intel Xeon).", "r²SCAN single point with electric field gradients on a coarser k-mesh as a check (16 atoms, 245 k-points): 70 s on 4 vCPUs (Intel Xeon).", "r²SCAN single point (16 atoms, 245 k-points): 14 s on 16 vCPUs (AMD EPYC).", "Together these used 15 vCPU-minutes."]}}